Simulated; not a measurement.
{"material": "amorphous As₈Te₈₄Se₈", "nominal_atomic_percent": {"As": 8.0, "Se": 8.0, "Te": 84.0}, "how_its_cells_were_made": "A learned potential (a NEP) cooled 6 melts of about 100 atoms (starting temperature 1200 K) at 0.7 K/ps, under 0.3 GPa, and another, PET-MAD, annealed them. VASP, in r²SCAN+rVV10 without spin, then relaxed each glass's atoms and volume at 0 K. The melts were cooled under a load, which was chosen to bring six trial glasses near their measured densities. So fast a quench leaves more disorder than a real glass has, and the composition may really crystallise or unmix.", "cell": "Number 4 of 6. One cell's values scatter about the glass's.", "atoms_in_the_cell": {"As": 8, "Se": 8, "Te": 84}, "structure": {"method": "A learned potential's quench, last relaxed in r²SCAN+rVV10 by our DFT code.", "cubic_cell_side_angstrom": 15.266, "positions_angstrom": {"As": [[4.22, 14.36, 15.03], [4.44, 14.58, 10.84], [1.37, 0.23, 13.98], [9.58, 13.75, 14.32], [13.17, 6.39, 13.65], [6.16, 14.83, 5.75], [9.78, 13.21, 11.91], [12.4, 9.5, 15.1]], "Se": [[14.33, 15.21, 14.76], [2.35, 13.27, 13.94], [8.11, 11.97, 15.06], [0.14, 0.28, 4.01], [2.63, 0.76, 0.75], [6.43, 15.12, 9.54], [13.3, 8.71, 12.98], [4.22, 1.25, 12.34]], "Te": [[0.86, 3.64, 2.3], [3.66, 7.37, 1.75], [2.22, 0.85, 5.48], [3.98, 4.81, 14.06], [12.54, 11.86, 8.31], [11.53, 3.85, 6.06], [4.86, 4.18, 4.79], [13.59, 5.74, 11.02], [6.91, 4.32, 11.26], [12.02, 0.5, 9.16], [11.23, 11.07, 12.26], [0.96, 11.69, 4.46], [12.79, 3.2, 11.82], [1.12, 13.68, 2.59], [11.67, 15.04, 11.98], [12.06, 11.76, 4.43], [11.55, 12.94, 1.98], [5.44, 7.43, 13.08], [11.2, 0.1, 4.74], [1.28, 6.63, 4.02], [4.95, 7.54, 9.67], [9.22, 2.97, 10.65], [2.09, 8.54, 5.83], [7.74, 8.06, 4.46], [1.02, 6.08, 14.1], [1.52, 12.65, 8.01], [8.82, 1.29, 6.4], [9.01, 2.74, 1.76], [7.48, 10.88, 3.77], [5.74, 1.02, 3.63], [10.15, 6.28, 1.32], [12.61, 0.3, 2.29], [12.8, 3.4, 14.76], [11.34, 9.66, 9.59], [0.62, 2.53, 11.12], [10.4, 5.89, 13.18], [4.74, 6.24, 7.08], [10.37, 7.94, 3.64], [13.16, 7.47, 1.26], [1.1, 9.54, 14.44], [13.39, 13.05, 13.53], [2.47, 10.56, 11.6], [7.86, 4.82, 5.05], [9.55, 2.46, 14.32], [6.12, 7.95, 0.51], [13.05, 1.53, 6.33], [6.53, 3.39, 13.81], [7.44, 9.5, 12.51], [7.48, 5.18, 1.48], [3.82, 11.57, 9.36], [2.26, 4.99, 8.07], [14.48, 11.23, 0.33], [15.0, 3.23, 8.55], [13.33, 3.5, 2.58], [3.5, 2.79, 10.43], [2.64, 10.06, 1.42], [9.33, 10.44, 1.56], [14.75, 11.98, 9.97], [5.75, 1.43, 7.62], [9.53, 8.22, 14.6], [9.22, 7.32, 10.74], [1.93, 3.97, 5.15], [5.96, 13.17, 12.44], [6.98, 10.91, 10.17], [13.99, 7.03, 7.43], [4.3, 4.31, 1.65], [1.07, 0.27, 8.17], [7.44, 5.32, 7.75], [0.39, 3.51, 14.62], [7.47, 8.52, 8.57], [11.35, 7.75, 7.26], [10.34, 5.32, 8.99], [7.72, 0.16, 13.52], [0.9, 8.6, 10.41], [9.87, 14.54, 7.95], [4.42, 9.36, 4.4], [13.63, 5.42, 5.08], [3.89, 13.39, 5.75], [5.54, 11.08, 6.28], [0.06, 15.01, 10.91], [14.09, 10.03, 3.89], [2.31, 6.2, 10.76], [7.01, 14.3, 2.17], [4.88, 12.6, 1.62]]}}, "density": {"method": "The volume that VASP's r²SCAN+rVV10 gave after the learned potential's quench.", "known_error": "It was about 4% under the measured density in 32 chalcogenide glasses and films.", "g_per_cm3": 5.58}, "thermal_conductivity": {"method": "Calculated by the harmonic theory of Allen and Feldman, in r²SCAN+rVV10 without spin, by our plane-wave PAW DFT code. That relaxed the cell's atoms again at its volume, to 0.003 eV/Å, and found its force constants by perturbation theory, at 300 eV and Γ. They were interpolated to 4×4×4 wavevectors. The long-ranged forces of the Born charges are left out in this cell, where the filled and empty levels at that k-point, which may be a defect's, lie within 0.5 eV, and the levels there are smeared by 0.05 eV. A mode's diffusivity sums its couplings to the others by the heat flux, and we gave that sum's delta function a Gaussian's standard deviation of 0.26 meV, which is four spacings of the lower half of the modes. The modes have Bose–Einstein statistics, and the structure is frozen at every temperature. Anharmonicity, the long free paths of sound waves, any electrons' heat and a film's interfaces are left out.", "known_error": "It usually reads low, and it failed its check on changes. For about 35 chalcogenide glasses and films at room temperature, it gave a median of about 0.75 of the measured value, and 0.6 to 1.15 for eight in ten. Most bulk selenides read about 0.7, as did Ge₂Sb₂Te₅, the best-measured film, while one laboratory's films and two Te-rich glasses mostly read high. It followed the changes among bulk Ge–Ga–Se glasses, but among like tellurides it did worse than assuming none. Other temperatures are unchecked, and many such glasses soften or crystallise below 600 K.", "at_300_k_w_per_m_k": 0.149, "along_x_y_and_z_at_300_k_w_per_m_k": [0.15, 0.142, 0.156], "by_temperature_w_per_m_k": {"100 K": 0.141, "150 K": 0.146, "200 K": 0.148, "250 K": 0.149, "300 K": 0.149, "400 K": 0.15, "500 K": 0.15, "600 K": 0.15}}, "run_times": ["r²SCAN+rVV10 relaxation, perturbation theory and Allen–Feldman sums in our DFT code (100 atoms): 3,467 s on 16 vCPUs (AMD EPYC)."]}